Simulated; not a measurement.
{"formula": "Ti", "space_group": "P6_3/mmc", "property": "the elastic constants, and the bulk, shear and Young's moduli, in a hybrid", "method": {"name": "small strains in a hybrid, starting from the crystal as relaxed in r²SCANh", "program": "dft", "run_in": "r²SCANh", "as_run": ["The DFT code strained the relaxed crystal in r²SCANh. Its stresses are corrected for a coarse k-mesh by runs of r²SCAN. r²SCAN has next to no gap there, so that correction is rough. With unscreened exchange a metal's shear constants may be further off."], "in_general": "The crystal is strained slightly along each independent direction, in the hybrid that relaxed it and its own magnetic order. Each cell's atoms are relaxed on a coarse k-mesh, and r²SCAN's change of stress on a fine one corrects for that, except in a magnetic or correlated insulator, or where a strain nearly closes r²SCAN's gap. The moduli are Hill's means at 0 K. The DFT code relaxes the crystal and each strained cell's atoms, and gives the stresses. Our own scripts combine them and fit the constants.", "caveats": ["Those differ slightly, which adds to the error of any difference between the runs, and can by itself fail a check."]}, "caution": "Some of these results are doubtful; see the notes after them.", "values": {"bulk_modulus_in_GPa": 124, "shear_modulus_in_GPa": 66, "Young's_modulus_in_GPa": 169}, "structure": {"cell": {"a": 2.93, "c": 4.637}, "sites": [["Ti", "2c", "1/3", "2/3", 0.25]], "relaxed_in": "r²SCANh", "starting_structure": "a measured one from the Crystallography Open Database"}, "notes_on_the_results": {"notes": ["The DFT code strained the relaxed crystal in r²SCANh. Its stresses are corrected for a coarse k-mesh by runs of r²SCAN. r²SCAN has next to no gap there, so that correction is rough. With unscreened exchange a metal's shear constants may be further off.", "Elastic constants in GPa (atoms relaxed under strains of about 2%, x along a and y in the plane of a and b): C₁₁ = 213, C₁₂ = 84.4, C₁₃ = 76.5, C₃₃ = 214, C₄₄ = 67.1.", "A polycrystal, by Hill's mean: bulk modulus 124 GPa, shear modulus 66.5 GPa, Young's modulus 169 GPa, Poisson's ratio 0.27.", "With 2,250 k-points on the coarse mesh in place of 1,521, the bulk and shear moduli are 124 and 65.8 GPa, and single strains' stiffnesses move by up to 3%.", "Held at the hybrid's lattice and not its own, and with its atoms relaxed, r²SCAN gives a bulk modulus of 119 GPa and a shear modulus of 53.9 GPa."], "on_the_method": {"caveats": ["With 2,250 k-points on the coarse mesh in place of 1,521, the bulk and shear moduli are 124 and 65.8 GPa, and single strains' stiffnesses move by up to 3%."]}}, "run_times": {"this_calculation": ["r²SCAN relaxation in a fixed cell for the elastic constants, 5 runs (2 atoms, 14,112 k-points): from 3 s (1 step) to 68 s (4 steps) on 16 vCPUs, summing to 1.7 min.", "r²SCANh relaxation in a fixed cell for the elastic constants, 4 runs (2 atoms, 1,521 k-points, 1 step): 58 s to 3.1 min each on 16 vCPUs, summing to 8.1 min.", "r²SCAN single point for the elastic constants, 8 runs (2 atoms): from 3 s (2,250 k-points) to 11 s (1,521 k-points) on 4 vCPUs, summing to 45 s.", "r²SCAN single point for the elastic constants, 2 runs (2 atoms, 14,112 k-points): 5 s each on 4 vCPUs (AMD EPYC).", "r²SCAN single point for the elastic constants, 2 runs (2 atoms, 14,112 k-points): 9 to 11 s each on 16 vCPUs.", "r²SCANh single point for the elastic constants, 4 runs (2 atoms, 2,250 k-points): 46 s to 3.3 min each on 16 vCPUs, summing to 8.5 min.", "Together these used 5.0 vCPU-hours."]}}